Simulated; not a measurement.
{"formula": "BaAlBO4", "space_group": "Cm", "property": "Pockels effect", "method": {"name": "r²SCAN perturbation theory for χ⁽²⁾, the Raman tensors, the Born charges and the vibrations at Γ, in a clamped cell at 0 K and at low optical frequency", "program": "The DFT code, with our own scripts for combining those by Veithen, Gonze and Ghosez's formula", "known_error": "In our tests on ten bulk crystals with gaps over 1.5 eV in r²SCAN, a main entry was typically 16% from the measured one and 0.6 to 1.3 times it, but three or four times off against films of AlN and GaN, and other entries were rougher."}, "notes": ["r is in Voigt's notation, with x along a, y along b and z normal to both. Symmetry gives the entries that aren't listed, and all change sign in the inverted crystal.", "Each largest value is over all polarisations of the light and directions of the field. The field's sense, which isn't given, is the one that makes r positive, and its parts' signs follow that.", "A field E changes the refractive index n by −n³rE/2.", "The electrons' and the ions' parts are given for the six largest entries only.", "The remaining notes are on the crystal's structure and ground state.", "The gap in r²SCAN is typically 20 to 30% too narrow, by our tests."], "caution": "The crystal's structure or ground state is in some doubt; see the notes after the results.", "structure": {"cell": {"a": 8.806, "b": 5.204, "c": 5.036, "beta": 124.73}, "sites": [["Ba", "2a", 0, 0, 0], ["Al", "2a", 0.4825, 0, 0.4853], ["B", "2a", 0.7306, 0, 0.2335], ["O", "2a", 0.5665, 0, 0.2445], ["O", "2a", 0.6664, 0, 0.8917], ["O", "4b", 0.3439, 0.2695, 0.3984]], "relaxed_in": "r²SCAN", "starting_structure": "a calculated one, made by putting other elements into a structure from the Materials Project or the Crystallography Open Database and relaxing it with the learned potential PET-OMat"}, "values": {"largest_r_pm_per_V": 6.25, "largest_n3r_pm_per_V": 30.6, "largest_n3r_over_the_permittivity_along_the_field_pm_per_V": 2.75, "of_the_largest_r": {"light_polarised": "at θ = 63° from z and φ = 56° from x", "field": "at θ = 77° from z and φ = 71° from x", "electrons_part_pm_per_V": 1.39, "ions_part_pm_per_V": 4.86, "clamped_permittivity_along_the_field": 12.3, "vibrations_that_give_most": [{"frequency_cm-1": 58, "part_pm_per_V": 3.26, "kinetic_energy": "84% on O and 12% on Ba"}, {"frequency_cm-1": 180, "part_pm_per_V": 0.89, "kinetic_energy": "53% on O, 30% on Ba and 13% on Al"}, {"frequency_cm-1": 154, "part_pm_per_V": 0.59, "kinetic_energy": "42% on O, 41% on Ba and 12% on Al"}]}, "of_the_largest_n3r_over_the_permittivity": {"light_polarised": "at θ = 65° from z and φ = 60° from x", "field": "at θ = 60° from z and φ = 44° from x", "refractive_index": 1.698, "r_pm_per_V": 5.48, "electrons_part_pm_per_V": 1.35, "ions_part_pm_per_V": 4.13, "clamped_permittivity_along_the_field": 9.77, "vibrations_that_give_most": [{"frequency_cm-1": 58, "part_pm_per_V": 2.08, "kinetic_energy": "84% on O and 12% on Ba"}, {"frequency_cm-1": 154, "part_pm_per_V": 1.29, "kinetic_energy": "42% on O, 41% on Ba and 12% on Al"}]}, "r_pm_per_V": {"r62": -4.46, "r42": -3.66, "r33": 3.65, "r11": 3.11, "r21": -2.63, "r23": -2.32, "r51": -2.21, "r13": -1.86, "r31": -1.81, "r53": -0.99}, "electrons_parts_pm_per_V": {"r62": -0.83, "r42": -0.91, "r33": 1.51, "r11": 1.64, "r21": -0.83, "r23": -0.91}, "ions_parts_pm_per_V": {"r62": -3.62, "r42": -2.75, "r33": 2.15, "r11": 1.48, "r21": -1.8, "r23": -1.42}, "refractive_indices_for_light_polarised": {"at θ = 43° from z and φ = 180° from x": 1.673, "at θ = 47° from z and φ = 0° from x": 1.697, "along b": 1.699}}, "ground_state": {"method": "r²SCAN", "program": "dft", "energy_above_hull_meV_per_atom": 26, "magnetic_order": "none"}, "notes_on_the_results": {"notes": ["The electrons' response keeps r²SCAN's own gap, which is about 4.9 eV on its k-mesh, though a mesh can miss the band edges. The cell is clamped, as above its acoustic resonances, so the part that a piezoelectric strain adds is left out.", "An assumed error of 0.06 eV/Å² in the force constants could change the largest r by about 0.94 pm/V.", "The product n³r is largest for about the same light and field as r.", "An assumed error of 0.06 eV/Å² in the force constants could change the r in the largest n³r over the permittivity by about 0.63 pm/V.", "The remaining notes are on the crystal's structure and ground state.", "In a separate calculation of its elastic constants at 0 K, a strain lowered the structure's energy, so it came out mechanically unstable. These values are for it undistorted."]}, "run_times": {"this_property": ["r²SCAN DFPT Raman tensors and χ⁽²⁾ with their ground state (7 atoms, 3×3×3 k-mesh, 80-point k-mesh for the density and further k-points of its own for the field's response): 18 s on 16 vCPUs (Intel Xeon).", "r²SCAN DFPT Γ-point phonons, permittivity and Born charges with their ground state (7 atoms, 105 k-points, further k-points of its own for the field's response): 9 s on 16 vCPUs (AMD EPYC).", "Together these used 7.2 vCPU-minutes."]}}